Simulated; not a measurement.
{"formula": "AuPuO5", "space_group": "P-1", "property": "effective masses", "method": {"name": "r²SCAN without spin–orbit coupling or phonons, as the bare bands' conductivity masses, averaged over each edge's carriers at 300 K", "program": "The DFT code and BoltzTraP2 26.3.1", "known_error": "We have no test on magnets or on f bands, whose masses depend strongly on the functional."}, "notes": ["A carrier's mass is the harmonic mean over directions.", "The distance to the next band is the least at one k-point, among the states within 0.1 eV of the edge.", "The moments are held in their order, which a real crystal may have lost at 300 K. Another order, even of nearly the same energy, can halve or double a heavy mass.", "In reality an actinide's 5f bands are much changed by spin–orbit coupling and by correlation, which are left out, so the figures for any edge that is made of them are only a rough guide.", "The remaining notes are on the crystal's structure and ground state.", "A partly filled 5f shell has several states in r²SCAN, and a calculation can end in one that is up to 0.1 eV per atom above the lowest, with another gap and another ranking of the magnetic orders.", "r²SCAN puts the filled 5f levels of plutonium too high and the empty ones too low, so the real gap may be much wider than r²SCAN's, as it was by 1.5 to 2 eV in our tests of three dioxides.", "r²SCAN can choose the wrong magnetic order, or give one to a crystal that really has none."], "caution": "Some of these results are doubtful; see the notes after them.", "structure": {"cell": {"a": 4.105, "b": 5.002, "c": 5.381, "alpha": 90.87, "beta": 95.98, "gamma": 110.93}, "sites": [["Au", "1a", 0, 0, 0], ["Pu", "1g", 0, 0.5, 0.5], ["O", "1h", 0.5, 0.5, 0.5], ["O", "2i", 0.1238, 0.8518, 0.3168], ["O", "2i", 0.1555, 0.728, 0.8223]], "relaxed_in": "r²SCAN", "starting_structure": "a calculated one from the Alexandria database"}, "values": {"electron_mass_mₑ": 1.1, "electron_masses_by_direction_mₑ": {"at 14° from c": 0.67, "at 18° from b": 1.2, "at 22° from the normal to the bc plane": 2.1}, "electron_density_of_states_mass_mₑ": 1.1, "effective_density_of_conduction_states_at_300_K_per_cm3": 3.1e+19, "distance_to_the_next_conduction_band_of_its_spin_eV": 0.55, "hole_mass_mₑ": 1.5, "hole_masses_by_direction_mₑ": {"at 2° from c": 0.84, "at 9° from b": 1.5, "at 9° from the normal to the bc plane": 5.7}, "hole_density_of_states_mass_mₑ": 2.5, "effective_density_of_valence_states_at_300_K_per_cm3": 1e+20, "distance_to_the_next_valence_band_of_its_spin_eV": 0.08}, "ground_state": {"method": "r²SCAN", "program": "dft", "energy_above_hull_meV_per_atom": 184, "magnetic_order": "antiferromagnetic"}, "notes_on_the_results": {"notes": ["The gap of these bands, 0.47 eV, is well under HSE06's, 1.37, so their edges may be other states than the real ones, or have other shapes.", "The magnetic cell is twice as large as the crystal's primitive cell. That folds the bands, so the next band can be the same one, brought from another wavevector.", "The remaining notes are on the crystal's structure and ground state.", "The ground state's moments on plutonium are the spins alone, without the orbital moments that spin–orbit coupling brings. The real moments on plutonium, and their order, may be quite different, or they may vanish."]}, "run_times": {"this_property": ["r²SCAN single point with band energies, 5 runs (14 atoms, 200 k-points, spin-polarised): from 31 s (bands at 265 k-points) to 83 s (bands at 294 k-points) on 16 vCPUs, summing to 4.8 min.", "BoltzTraP2, band interpolation and Boltzmann transport (14 atoms, 8 bands, 660 irreducible k-points): 14 s on 4 vCPUs (AMD EPYC).", "Together these used 78 vCPU-minutes."]}}